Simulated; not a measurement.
{"material": "amorphous Si₆₉N₁₆H₁₅ at 2.211 g/cm³", "family": "covalent amorphous films", "design": {"base": "Si", "second": "H", "second_percent": 15, "third": "N", "third_percent": 16, "fourth": null, "fourth_percent": 0, "packing": 92}, "nominal_atomic_percent": {"H": 15.0, "N": 16.0, "Si": 69.0}, "method": "One cell of this glass, which learned potentials quenched from the melt and DFT then relaxed. One cell's values scatter about the glass's. Springs hindered gas molecules from forming while it was hot, and where there is Si they also hinder any O from bonding to C or H. The density is an input. So fast a quench leaves far more dangling bonds than a real film has, and the composition may really crystallise or unmix. VASP then calculated the cells in r²SCAN+rVV10 at one k-point, without spin. A learned potential proposes how the ions follow a strain or a field, and directions in which it slides are pinned. That can leave one cell's modulus a fifth too high. The moduli are Voigt's averages, an upper bound. Neighbours are counted within 0.4 Å of the sum of their covalent radii but not across four-membered rings, and their means are over the atoms other than hydrogen. The mean bond length averages each kind of bond's median, and leaves out bonds to hydrogen. The formation energy is from the elements' crystals and molecules, with no correction. The electrons' responses are plain r²SCAN's. The spectrum is of independent electrons on a finer mesh, with the empty bands raised by HSE06's shift. The index is at 633 nm, from ε∞ in a finite field, with that spectrum's dispersion.", "check_against_measurements": {"summary": "Against measurements on deposited films, at their measured densities, this method's mean error, and its root-mean-square error in a change, were: Young's modulus 15% high and 31% (9 cases, and 4 with no value); index 31% high and 76% (10 cases, and 7 with no value); dielectric constant κ 4% low and 23% (13 cases, and 1 with no value). Over amorphous materials of all sorts, they were 1% high and 2% for 50 bond lengths, and 1% high and 13% for 53 coordination numbers. The index did no better than predicting no change. No formation energy or thermal conductivity was compared.", "properties": {"Young's modulus": {"bar": "missed, with an error in a change of 31%, against a bar of 22% and 143% for predicting no change", "least_change_taken_as_resolved": "37%"}, "dielectric constant κ": {"bar": "missed, with an error in a change of 23%, against a bar of 15% and 40% for predicting no change", "least_change_taken_as_resolved": "27%"}, "mean bond length": {"bar": "missed, with an error in a change of 2.7% among films, against a bar of 2% and 22% for predicting no change", "least_change_taken_as_resolved": "4%"}, "mean coordination number": {"bar": "missed, with an error in a change of 13% (15% among films), against a bar of 10% and 69% for predicting no change", "least_change_taken_as_resolved": "17%"}}, "failed": {"refractive index": "an error in a change of 76%, against a bar of 3.5% and 18% for predicting no change"}}, "atoms_in_the_cell": {"H": 17, "N": 17, "Si": 76}, "density_g_per_cm3": 2.211, "youngs_modulus_gpa": 96.532, "mean_coordination": 3.796, "mean_bond_length_angstrom": 2.193, "formation_energy_ev_per_atom": -0.048, "pressure_gpa": -1.121, "bulk_modulus_gpa": 60.543, "shear_modulus_gpa": 39.105, "failures": [], "structure_from_the_learned_potential": {"cubic_cell_side_angstrom": 12.153, "positions_angstrom": {"H": [[6.206, 0.971, 0.15], [2.04, 3.024, 8.996], [11.117, 5.826, 10.608], [10.155, 8.083, 10.775], [6.571, 6.999, 10.669], [0.503, 5.458, 12.128], [2.909, 8.758, 0.379], [3.107, 4.52, 10.73], [1.816, 9.279, 5.795], [1.562, 4.96, 8.366], [1.143, 8.727, 10.027], [9.899, 6.797, 8.528], [4.767, 9.505, 9.75], [9.499, 2.742, 10.608], [1.389, 7.316, 8.225], [11.746, 2.451, 9.318], [1.923, 9.643, 7.946]], "N": [[0.498, 2.358, 7.013], [4.297, 1.018, 10.476], [3.807, 8.631, 12.045], [2.553, 10.868, 10.208], [10.545, 4.375, 7.532], [10.53, 5.055, 10.306], [8.444, 6.891, 0.299], [4.671, 9.505, 2.463], [2.526, 0.641, 8.244], [3.82, 1.356, 1.057], [4.694, 10.99, 12.045], [9.589, 4.143, 0.704], [6.554, 8.936, 0.287], [9.768, 1.79, 7.792], [1.706, 1.322, 11.071], [2.195, 3.615, 0.765], [11.805, 3.009, 11.788]], "Si": [[7.791, 9.045, 8.181], [9.625, 0.022, 7.876], [8.127, 2.503, 7.55], [4.956, 3.929, 8.116], [4.137, 7.639, 5.076], [8.898, 2.298, 3.742], [11.253, 10.763, 9.042], [2.202, 6.159, 7.777], [3.765, 7.991, 2.764], [11.367, 8.219, 1.805], [2.265, 6.326, 5.473], [0.877, 0.89, 2.241], [7.858, 3.477, 5.439], [1.398, 8.769, 2.801], [3.904, 10.021, 10.826], [0.015, 1.6, 10.899], [4.546, 9.871, 5.887], [7.432, 4.587, 8.788], [10.831, 11.767, 11.168], [4.307, 6.748, 0.589], [4.328, 5.371, 10.741], [5.077, 9.605, 0.827], [6.149, 6.607, 5.475], [10.991, 3.07, 4.356], [3.968, 3.028, 6.14], [2.497, 2.654, 4.193], [9.661, 8.158, 0.042], [8.594, 2.923, 1.513], [0.574, 1.816, 5.298], [11.896, 4.563, 2.828], [10.286, 3.739, 11.367], [11.19, 2.777, 7.839], [10.963, 10.573, 5.104], [3.003, 11.794, 6.772], [4.399, 6.168, 8.58], [0.538, 4.124, 0.659], [1.021, 8.213, 5.106], [5.739, 4.377, 4.914], [4.946, 0.902, 6.143], [9.728, 6.886, 5.019], [7.92, 0.085, 3.545], [5.353, 2.14, 9.641], [8.754, 5.556, 1.335], [1.894, 11.127, 3.217], [8.085, 9.794, 0.518], [6.582, 6.774, 7.868], [2.75, 0.445, 9.956], [0.983, 11.67, 5.328], [8.483, 11.701, 11.348], [9.916, 4.649, 5.873], [2.106, 2.284, 7.714], [4.822, 0.557, 12.061], [2.234, 1.864, 0.575], [10.173, 8.796, 8.212], [6.79, 4.227, 1.055], [11.065, 11.993, 1.439], [3.125, 4.847, 1.667], [6.257, 3.985, 10.855], [10.599, 10.14, 2.833], [6.739, 7.233, 12.137], [1.882, 4.881, 3.676], [9.748, 5.281, 8.795], [8.279, 9.929, 2.869], [1.338, 9.993, 9.265], [5.13, 4.077, 2.614], [10.42, 6.354, 2.864], [6.486, 0.885, 8.033], [8.816, 0.681, 1.237], [4.273, 1.923, 2.668], [7.745, 8.127, 4.546], [4.232, 10.718, 3.669], [8.848, 11.452, 5.734], [5.598, 0.442, 3.901], [7.748, 11.336, 9.104], [11.065, 8.453, 6.05], [7.118, 9.798, 6.085]]}}, "structure_relaxed_by_dft": {"cubic_cell_side_angstrom": 12.153, "positions_angstrom": {"H": [[6.254, 1.176, 0.142], [2.091, 3.197, 8.897], [11.302, 5.637, 10.551], [10.191, 8.059, 10.806], [6.459, 6.877, 10.785], [0.52, 5.475, 0.061], [3.597, 8.017, 11.38], [3.038, 4.592, 10.783], [1.838, 9.171, 5.766], [1.429, 5.151, 8.408], [1.218, 8.85, 10.059], [9.956, 6.835, 8.569], [4.877, 10.126, 9.427], [9.457, 2.704, 10.675], [1.457, 7.491, 8.055], [11.74, 2.574, 9.331], [1.973, 9.759, 7.952]], "N": [[0.478, 2.382, 7.006], [4.281, 1.141, 10.507], [3.862, 8.954, 11.636], [2.557, 11.065, 10.151], [10.529, 4.388, 7.559], [10.522, 5.02, 10.342], [8.448, 6.86, 0.323], [4.576, 9.511, 2.275], [2.563, 0.781, 8.182], [3.852, 1.357, 1.079], [4.877, 11.113, 11.95], [9.539, 4.125, 0.752], [6.575, 8.904, 0.307], [9.782, 1.776, 7.835], [1.703, 1.435, 11.048], [2.192, 3.585, 0.819], [11.775, 3.025, 11.854]], "Si": [[7.751, 9.062, 8.225], [9.649, 0.001, 7.919], [8.137, 2.523, 7.651], [5.005, 3.979, 8.155], [4.115, 7.582, 4.896], [8.784, 2.257, 3.799], [11.288, 10.809, 9.05], [2.214, 6.242, 7.764], [3.67, 8.006, 2.54], [11.329, 8.163, 1.83], [2.297, 6.236, 5.446], [0.965, 0.824, 2.203], [7.796, 3.432, 5.526], [1.339, 8.703, 2.772], [4.026, 10.318, 10.632], [12.152, 1.618, 10.987], [4.478, 9.786, 5.803], [7.395, 4.647, 8.813], [10.836, 11.751, 11.196], [4.43, 6.416, 0.873], [4.248, 5.462, 10.834], [5.021, 9.6, 0.616], [6.105, 6.615, 5.506], [10.887, 3.02, 4.391], [4.025, 3.045, 6.251], [2.117, 2.345, 3.86], [9.663, 8.126, 0.061], [8.54, 2.898, 1.571], [0.433, 1.732, 5.354], [11.838, 4.514, 2.873], [10.237, 3.725, 11.42], [11.18, 2.79, 7.873], [10.897, 10.488, 5.13], [2.99, 11.829, 6.741], [4.367, 6.2, 8.653], [0.537, 4.128, 0.72], [1.009, 8.118, 5.083], [5.674, 4.345, 5.013], [4.973, 0.9, 6.178], [9.707, 6.852, 5.088], [7.894, 0.039, 3.503], [5.343, 2.249, 9.685], [8.716, 5.541, 1.394], [1.861, 11.046, 3.264], [8.087, 9.755, 0.563], [6.548, 6.814, 7.943], [2.75, 0.604, 9.909], [0.905, 11.593, 5.371], [8.481, 11.677, 11.388], [9.874, 4.617, 5.898], [2.104, 2.405, 7.646], [4.896, 0.648, 12.059], [2.279, 1.861, 0.555], [10.195, 8.815, 8.244], [6.744, 4.223, 1.152], [11.032, 12.006, 1.488], [3.164, 4.706, 1.832], [6.227, 4.076, 10.905], [10.58, 10.113, 2.849], [6.733, 7.194, 0.067], [1.828, 4.714, 3.736], [9.728, 5.299, 8.837], [8.257, 9.871, 2.922], [1.383, 10.109, 9.277], [5.138, 3.93, 2.761], [10.379, 6.315, 2.93], [6.483, 0.928, 8.104], [8.784, 0.668, 1.261], [4.245, 1.806, 2.756], [7.744, 8.091, 4.601], [4.219, 10.648, 3.577], [8.813, 11.429, 5.798], [5.586, 0.342, 3.934], [7.756, 11.352, 9.141], [11.083, 8.398, 6.079], [7.07, 9.775, 6.124]]}}, "run_times": ["melt and quenches on learned NEPs in LAMMPS, and an anneal on PET-MAD-S 1.6, 6 runs (109 to 110 atoms): 3,709 to 5,559 s each on 4 vCPUs (AMD EPYC).", "r²SCAN+rVV10 relaxation in VASP, 6 runs (109 to 110 atoms): 346 to 2,165 s each on 16 vCPUs (AMD EPYC, Intel Xeon).", "r²SCAN response to a field in VASP, 3 runs (109 to 110 atoms): 941 to 2,934 s each on 16 vCPUs (AMD EPYC, Intel Xeon).", "r²SCAN+rVV10 force constants in VASP, 3 runs (109 to 110 atoms): 469 to 869 s each on 16 vCPUs (AMD EPYC, Intel Xeon).", "r²SCAN+rVV10 elastic constants in VASP, 6 runs (109 to 110 atoms): 1,008 to 1,402 s each on 16 vCPUs (AMD EPYC).", "HSE06 levels in VASP, 4 runs (109 to 110 atoms): 116 to 123 s each on 16 vCPUs (AMD EPYC, Intel Xeon).", "r²SCAN optical spectrum in VASP, 4 runs (109 to 110 atoms): 347 to 648 s each on 16 vCPUs (AMD EPYC, Intel Xeon).", "r²SCAN response to a field in VASP, with no result: 108 s on 16 vCPUs (AMD EPYC)."]}